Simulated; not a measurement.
{"series": "Knocking Zn, kicked with any ligands of its own, off a rearranged form of amorphous InGaZnO₄ with OH, along the normal, after a modification (8 in the cell, or 6.9 per nm²)", "what_changes": "the modifier, and with it the site", "about": "These values are gathered from the members' own records, and the series may have further members that aren't given here. A pair of members is compared in the methods that have both. The methods disagree on it if two put it in opposite orders, each by more than any stated margin, and it's otherwise too close to tell if one is within that margin. Signs are counted likewise. A percentage is null where the mean size is within the margin. Agreement between methods doesn't show that they're right.", "quantities": [{"quantity": "the least kick that takes it off, in eV", "methods_and_checks": ["Molecular dynamics in r²SCAN in VASP, on few k-points, with each threshold found to within 3%. Where surfaces are compared, each has one site, chosen for its few bonds to the host, and beside a foreign atom if any is. It needn't be the easiest site. A group's atoms all get the same velocity, and the threshold for a recoil of just one of them could be quite different. A sample was searched again in other functionals. Three thresholds in r²SCAN were checked against electron-beam damage. A threshold's largest part is the energy to free an atom, which was checked by 24 elements' cohesive energies, without zero-point or spin–orbit terms. In r²SCAN those are a mean of 0.36 eV (6%) off, and the differences between elements 0.51 eV (25%), of which 94% have the right sign. The three thresholds meet the marks that were set beforehand, and those differences miss theirs, of 20%. Neither check has a surface of this sort, so it's unchecked."], "members": [{"member": "added HCl: ZnCl₂ from atom 78, with 2 bonds to Cl", "note": "Its own record lists doubts.", "r²SCAN": 2.77}, {"member": "added HF: ZnF from atom 83, with 3 bonds to F and O", "note": "ZnF₂ leaves. Its own record lists doubts.", "r²SCAN": 8.53}]}, {"quantity": "the frozen removal energy, in eV", "methods_and_checks": ["In VASP, on few k-points. The energy to take the kicked atoms far away with every atom frozen, theirs and the slab's, as single points on the r²SCAN structure. The slab and the free atoms are each neutral, and each the lowest that a few starting spins led to. The other methods start from r²SCAN's electronic states, and only rVV10 has long-range dispersion. Nothing relaxes, so it's more than a desorption energy. It can't be measured."], "members": [{"member": "added HCl: ZnCl₂ from atom 78, with 2 bonds to Cl", "note": "Its own record lists doubts.", "r²SCAN": 3.17, "r²SCAN+rVV10": 3.46, "PBEsol": 3.12, "RPBE": 2.05, "HSE06": 2.83}, {"member": "added HF: ZnF from atom 83, with 3 bonds to F and O", "note": "Its own record lists doubts.", "r²SCAN": 7.96, "r²SCAN+rVV10": 8.3, "PBEsol": 7.67, "RPBE": 6.01, "HSE06": 7.79}], "agreement": {"margin": 0.1, "all methods": {"on_each_member's_sign": {"agree": 2, "disagree": 0}, "on_each_pair's_order": {"agree": 1, "disagree": 0}}, "r²SCAN+rVV10 against r²SCAN": {"on_each_member's_sign": {"agree": 2, "disagree": 0}, "on_each_pair's_order": {"agree": 1, "disagree": 0}, "mean_difference": 0.315, "mean_absolute_difference_as_percent_of_the_mean_size": 5.7, "mean_absolute_difference_in_changes_between_members_as_percent_of_their_mean_size": 1.0}, "PBEsol against r²SCAN": {"on_each_member's_sign": {"agree": 2, "disagree": 0}, "on_each_pair's_order": {"agree": 1, "disagree": 0}, "mean_difference": -0.17, "mean_absolute_difference_as_percent_of_the_mean_size": 3.1, "mean_absolute_difference_in_changes_between_members_as_percent_of_their_mean_size": 5.0}, "RPBE against r²SCAN": {"on_each_member's_sign": {"agree": 2, "disagree": 0}, "on_each_pair's_order": {"agree": 1, "disagree": 0}, "mean_difference": -1.54, "mean_absolute_difference_as_percent_of_the_mean_size": 27.6, "mean_absolute_difference_in_changes_between_members_as_percent_of_their_mean_size": 17.3}, "HSE06 against r²SCAN": {"on_each_member's_sign": {"agree": 2, "disagree": 0}, "on_each_pair's_order": {"agree": 1, "disagree": 0}, "mean_difference": -0.255, "mean_absolute_difference_as_percent_of_the_mean_size": 4.6, "mean_absolute_difference_in_changes_between_members_as_percent_of_their_mean_size": 3.5}}}]}